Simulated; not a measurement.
{"formula": "ZnSeO4", "space_group": "Pnma", "property": "relaxed structure and formation energy", "method": {"name": "r²SCAN", "program": "dft", "known_error": "On oxides and halides in our tests, it missed measured formation enthalpies by 0.07 eV per atom and volumes by 1% on average. Its competing phases and elements may have used one too. Put on one zero, their energies agreed within 0.13 meV per atom in nine of ten, but about one magnetic run in fifty ended in another state."}, "notes": ["A learned potential took the relaxation's first steps, and DFT finished it. No distortion of lower symmetry was looked for, except any that an order of spins or orbitals brings, so the crystal may be unstable against one.", "The hull is built from a list of measured and predicted phases of these elements, in the same method. Most of those were relaxed by a learned potential and then loosely by DFT, which in a few left the potential's cell as it was.", "A label such as O1 counts that element's sites, in the structure's order.", "The formation energy is relative to hcp Zn, trigonal Se and O₂ molecules.", "The relaxed crystal is itself among the listed phases, one from the Materials Project.", "The gap in r²SCAN is typically 20 to 30% too narrow, by our tests."], "values": {"formation_energy_eV_per_atom": -1.035, "energy_above_hull_meV_per_atom": 0, "cohesive_energy_eV_per_atom": 3.59, "band_gap_eV": 3.08, "gap_is_direct": true, "least_direct_gap_eV": 3.08, "density_g_per_cm3": 4.63, "volume_Å3_per_atom": 12.46, "magnetic_order": "none", "dimensions_of_bonding": 3, "is_polar": false, "nearest_neighbours_Å": {"Se–O": 1.64, "Zn–O": 1.97}, "neighbours": {"Zn": "6 O (2 at 1.97, 2 at 2.10 and 2 at 2.27 Å) [ZnO₆ octahedron, uneven bonds, angles 76 to 104°]", "Se": "4 O (2 at 1.64, 1 at 1.65 and 1 at 1.67 Å) [SeO₄ tetrahedron, angles 105 to 115°]", "O1": "1 Se at 1.65 Å and 2 Zn at 2.27 Å", "O2": "1 Se at 1.67 Å and 2 Zn at 2.10 Å", "O3": "1 Se at 1.64 Å and 1 Zn at 1.97 Å (Se–O–Zn 131°)"}, "shortest_distances_of_other_pairs_Å": {"Zn–Zn": 3.37}, "lowest_mixture_of_other_formulas": [{"formula": "ZnSeO3", "space_group": "Pbca", "share_of_atoms": 0.833, "formation_energy_eV_per_atom": -1.193, "structure_is_from": "the Materials Project"}, {"formula": "O2", "space_group": "C2/m", "share_of_atoms": 0.167, "formation_energy_eV_per_atom": -0.028, "structure_is_from": "the Materials Project"}], "energy_above_that_mixture_meV_per_atom": -36}, "measured": ["Measured on ZnSeO4 (phase not stated): formation enthalpy -674 kJ/mol, or -1.16 eV/atom.", "Measured on ZnSeO4 (phase not stated): formation enthalpy -674 kJ/mol."], "structure": {"cell": {"a": 9.038, "b": 6.732, "c": 4.917}, "sites": [["Zn", "4a", 0, 0, 0], ["Se", "4c", 0.1803, 0.25, 0.4703], ["O", "4c", 0.1233, 0.25, 0.7899], ["O", "4c", 0.3646, 0.25, 0.4358], ["O", "8d", 0.1246, 0.045, 0.3241]], "relaxed_in": "r²SCAN", "before_relaxation": {"source": "a calculated one from the Materials Project", "space_group": "Pnma", "cell": {"a": 9.063, "b": 6.715, "c": 4.916}, "sites": [["Zn", "4a", 0, 0, 0], ["Se", "4c", 0.1809, 0.25, 0.4709], ["O", "4c", 0.124, 0.25, 0.7921], ["O", "4c", 0.3654, 0.25, 0.4337], ["O", "8d", 0.125, 0.0435, 0.3248]]}}, "notes_on_the_results": {"notes": ["Through its 6 O, Zn shares edges with 2 Zn, and corners with 6 Se. Through its 4 O, Se shares corners with 6 Zn.", "Another structure of this formula, one from the Materials Project in space group Cmcm, lies 1 meV per atom above the crystal, which counts as a tie, and its volume is about 3% smaller.", "No moments survive from a start with parallel spins.", "The band gap is direct, at Γ."]}, "run_times": {"relaxation_and_ground_state": ["The learned potential PET-MAD, first guess at the structure, which DFT may not use (24 atoms): 17 s on 4 vCPUs (AMD EPYC).", "r²SCAN single point, 2 runs (24 atoms): 21 s (36 k-points, spin-polarised) and 21 s (120 k-points) on 4 vCPUs (AMD EPYC).", "r²SCAN relaxation (24 atoms, 36 k-points, 5 steps): 10 s on 16 vCPUs (AMD EPYC).", "r²SCAN single point with band energies (24 atoms, 36 k-points, bands at 72 k-points): 15 s on 16 vCPUs (AMD EPYC).", "r²SCAN single point with band energies (24 atoms, 36 k-points, bands at 4 k-points): 14 s on 4 vCPUs (AMD EPYC).", "Together these used 12 vCPU-minutes."]}}